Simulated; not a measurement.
{"formula": "Bi2(SO4)3", "space_group": "R-3", "property": "refractive index and optical absorption", "method": {"name": "r²SCAN with spin–orbit coupling, by independent particles, with the shift that would give HSE06's gap without the coupling, and without excitons, local fields or phonons", "program": "dft", "known_error": "In our tests it missed 15 measured gaps of compounds of Tl, Pb or Bi by 0.4 eV on average, mostly too low, and eight refractive indices were 4% too high."}, "notes": ["Each transition is smeared by 0.1 eV, which limits how well an onset is placed.", "The remaining notes are on the crystal's structure and ground state.", "With spin–orbit coupling a gap in r²SCAN is usually too narrow, so it needn't be nearer the real one than the gap without."], "structure": {"cell": {"a": 9.114, "c": 24.011}, "sites": [["Bi", "6c", 0, 0, 0.1417], ["Bi", "6c", 0, 0, 0.3501], ["S", "18f", 0.0068, 0.2849, 0.7489], ["O", "18f", 0.006, 0.787, 0.1949], ["O", "18f", 0.0263, 0.2213, 0.0848], ["O", "18f", 0.0662, 0.4971, 0.0619], ["O", "18f", 0.091, 0.2215, 0.7105]], "relaxed_in": "r²SCAN", "starting_structure": "a calculated one from the Alexandria database"}, "values": {"refractive_index_at_long_wavelengths": 1.73, "electronic_permittivity": 2.98, "refractive_index_at_589_nm": 1.76, "refractive_index_at_589_nm_by_polarisation": {"across c": 1.77, "along c": 1.75}, "birefringence_at_long_wavelengths": 0.017, "birefringence_at_589_nm": 0.019, "abbe_number": 28, "onset_of_direct_absorption_at_1_per_μm_eV": 4.69, "onset_above_band_gap_eV": 0.0, "onset_of_direct_absorption_at_10_per_μm_eV": 4.75, "direct_absorption_at_589_nm_per_μm": 0, "efficiency_of_an_ideal_solar_cell_0.5_μm_thick_by_direct_absorption_percent": 0.0}, "ground_state": {"method": "r²SCAN", "program": "dft", "energy_above_hull_meV_per_atom": 25, "magnetic_order": "none"}, "notes_on_the_results": {"notes": ["Every transition is moved up by 0.92 eV, which without the coupling would make the least direct gap 5.98 eV, as in HSE06. The coupling narrows r²SCAN's least direct gap by 1.29 eV, to 3.77 eV, which the shift makes 4.69 eV. The band gap is taken as 4.69 eV too, since the change in r²SCAN's would leave the one in HSE06 at 4.69 eV, above that direct gap.", "Up to 12 eV, the mean ε₂, smoothed, has peaks of 2.3 at 5.4 eV, 3.8 at 7.5 eV and 2.5 at 9.4 eV.", "Without the coupling, by the same functional and shift, absorption would reach 1 per μm at 5.98 eV, which is at its band gap of 5.98 eV; the index at 589 nm would be 1.72; the Abbe number would be 37.8; a film's efficiency would be 0.0%.", "The remaining notes are on the crystal's structure and ground state.", "The crystal lies 25 meV per atom above another structure of this formula, one from the Materials Project in space group C2/c.", "Without spin–orbit coupling, a wide gap in r²SCAN of an oxide of Bi is typically within about 10% of the measured edge of absorption."]}, "run_times": {"this_property": ["HSE06 single point with band energies (34 atoms, 2×2×2 k-mesh, bands at 1 k-point): 26 s on 16 vCPUs (AMD EPYC).", "r²SCAN+SOC single point with band energies (34 atoms, 16 k-points, with a search for the band edges over many further k-points): 20 s on 16 vCPUs (AMD EPYC).", "r²SCAN+SOC single point with independent-particle optics (34 atoms, 4×4×4 k-mesh, 8×8×8 k-mesh for the optics, 232 empty bands): 47 min on 32 vCPUs (AMD EPYC).", "r²SCAN single point with independent-particle optics (34 atoms, 4×4×4 k-mesh, 8×8×8 k-mesh for the optics, 116 empty bands): 3.1 min on 16 vCPUs (AMD EPYC).", "r²SCAN single point with independent-particle optics (34 atoms, 3×3×3 k-mesh, 116 empty bands): 24 min on 4 vCPUs (AMD EPYC).", "Together these used 28 vCPU-hours."]}}